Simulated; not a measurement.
{"formula": "Ge7Si9", "space_group": "P1", "property": "band gap", "method": {"name": "HSE06, without phonons or spin–orbit coupling, but for the values that name the coupling", "program": "dft", "known_error": "In our tests on 150 semiconductors to which it gave 1 to 4 eV, HSE06 missed the measured gap by 0.3 eV on average, and was up to about 1 eV too narrow in ionic ones."}, "notes": ["Coordinates of k are in the reciprocal axes of the conventional cell."], "values": {"band_gap_eV": 1.02, "gap_type": "indirect", "valence_top_at": "Γ", "conduction_bottom_at": "zone-boundary point k = (0, 0, 0.5)", "least_direct_gap_eV": 1.07, "least_direct_gap_at": "Γ", "band_gap_with_spin_orbit_eV": 0.98}, "structure": {"cell": {"a": 7.827, "b": 7.831, "c": 11.07, "alpha": 90, "beta": 89.99, "gamma": 90}, "sites": [["Ge", "1a", 0, 0, 0], ["Ge", "1a", 0.0003, 0.4942, 0.4994], ["Ge", "1a", 0.2482, 0.494, 0.1236], ["Ge", "1a", 0.2503, 0.7521, 0.2481], ["Ge", "1a", 0.252, 0.4981, 0.6296], ["Ge", "1a", 0.4953, 0.2483, 0.3771], ["Ge", "1a", 0.4953, 0.7504, 0.8791], ["Ge", "1a", 0.4992, 0.7494, 0.3796], ["Ge", "1a", 0.7463, 0.4941, 0.627], ["Ge", "1a", 0.748, 0.7494, 0.2465], ["Ge", "1a", 0.75, 0.0039, 0.6256], ["Ge", "1a", 0.7519, 0.2483, 0.249], ["Ge", "1a", 0.7519, 0.7495, 0.7528], ["Ge", "1a", 0.9991, 0.7532, 0.3768], ["Si", "1a", 0.0028, 0.0035, 0.502], ["Si", "1a", 0.0027, 0.2447, 0.3744], ["Si", "1a", 0.0027, 0.7469, 0.8764], ["Si", "1a", 0.2466, 0.2457, 0.2506], ["Si", "1a", 0.2465, 0.752, 0.7517], ["Si", "1a", 0.2483, 0.0001, 0.6282], ["Si", "1a", 0.2499, 0.246, 0.7538], ["Si", "1a", 0.2518, 0.0035, 0.1251], ["Si", "1a", 0.4957, 0, 0.5045], ["Si", "1a", 0.4984, 0.0037, 0.0024], ["Si", "1a", 0.498, 0.4978, 0.5021], ["Si", "1a", 0.4991, 0.2478, 0.8766], ["Si", "1a", 0.5008, 0.4945, 1.0001], ["Si", "1a", 0.7465, 0, 0.1228], ["Si", "1a", 0.7483, 0.2483, 0.7551], ["Si", "1a", 0.7499, 0.4978, 0.1213], ["Si", "1a", 0.9975, 0.498, 0.9975], ["Si", "1a", 0.9992, 0.2511, 0.8742]], "relaxed_in": "r²SCAN", "starting_structure": "a calculated one from the Open Quantum Materials Database"}, "ground_state": {"method": "r²SCAN", "program": "dft", "energy_above_hull_meV_per_atom": 9, "band_gap_eV": 0.68, "magnetic_order": "none"}, "notes_on_the_results": {"notes": ["At their nearest, the two edges' k-points lie 0.28 Å⁻¹ apart.", "The gap with spin–orbit coupling is HSE06's, less the 0.04 eV that the coupling takes from the gap in r²SCAN on this structure."]}, "run_times": {"this_property": ["HSE06 single point with band energies (32 atoms, 18 k-points, bands at 5 k-points): 57 s on 32 vCPUs (AMD EPYC).", "r²SCAN+SOC single point with band energies (32 atoms, 24 k-points, with a search for the band edges over many further k-points): 4.2 min on 16 vCPUs (AMD EPYC).", "Together these used 98 vCPU-minutes.", "Of these, the runs added for a study of the band edges with spin–orbit coupling (methods run: r²SCAN+SOC) used 68 vCPU-minutes.", "A calculation may also rest on runs that weren't added for it."]}}